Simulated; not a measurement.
{"material": "amorphous Al₆₃Si₂₇B₁₀ oxide", "family": "silicate glasses and oxynitrides", "design": {"base": "Al", "second": "Si", "second_percent": 27, "third": "B", "third_percent": 10, "fourth": null, "fourth_percent": 0, "nitrogen": 0}, "nominal_atomic_percent": {"Al": 23.91, "B": 3.8, "O": 62.05, "Si": 10.25}, "method": "One cell of this glass, which learned potentials quenched from the melt and DFT then relaxed. One cell's values scatter about the glass's. Springs kept the hot anions from pairing. So fast a quench leaves more disorder than a real glass has, and the composition may really crystallise or unmix. VASP then calculated the cells in r²SCAN+rVV10 at one k-point, without spin. A cell counts as relaxed if no force is over 0.15 eV/Å. A learned potential proposes how the ions follow a strain or a field, and directions in which it slides are pinned. That can leave one cell's modulus a fifth too high. The moduli are Voigt's averages, an upper bound. Neighbours are counted within 1.32 times the cation's usual distance to its three nearest anions, and their means are over the cations. The mean bond length averages each kind of bond's median. The formation energy is from the elements' crystals and molecules, whose runs had their own cutoff and k-meshes, with no correction. The electrons' responses are plain r²SCAN's. The spectrum is of independent electrons on a finer mesh, with the empty bands raised by HSE06's shift. Tauc's line is fitted where α is 30,000 to 200,000 per cm, and no gap is given where it ends well below the cells' lowest transitions. The index is at 633 nm, from ε∞ in a finite field, with that spectrum's dispersion.", "check_against_measurements": {"summary": "Against measurements on dense films and bulk glasses of oxides and oxynitrides, this method's mean error, and its root-mean-square error in a change, were: density 1% low and 5% (45 cases); Young's modulus 18% low and 21% (29 cases); index 1% high and 3% (34 cases); dielectric constant κ 3% low and 37% (76 cases); Tauc gap 13% low and 23% (31 cases, and 1 with no value). Over amorphous materials of all sorts, they were 1% high and 2% for 50 bond lengths, and 1% high and 13% for 53 coordination numbers. No formation energy or thermal conductivity was compared.", "properties": {"density": {"bar": "met", "least_change_taken_as_resolved": "12%"}, "Young's modulus": {"bar": "missed, with an error in a change of 21% (23% among films), against a bar of 11% and 64% for predicting no change", "least_change_taken_as_resolved": "26%"}, "refractive index": {"bar": "missed, with an error in a change of 4.1% among films, against a bar of 3.5% and 19% for predicting no change", "least_change_taken_as_resolved": "7%"}, "dielectric constant κ": {"bar": "missed, with an error in a change of 37% (45% among films), against a bar of 15% and 90% for predicting no change", "least_change_taken_as_resolved": "45%"}, "Tauc gap": {"bar": "missed, with an error in a change of 23%, against a bar of 9% and 39% for predicting no change", "least_change_taken_as_resolved": "26%"}, "mean bond length": {"bar": "missed, with an error in a change of 2.7% among films, against a bar of 2% and 22% for predicting no change", "least_change_taken_as_resolved": "4%"}, "mean coordination number": {"bar": "missed, with an error in a change of 13% (15% among films), against a bar of 10% and 69% for predicting no change", "least_change_taken_as_resolved": "17%"}}}, "atoms_in_the_cell": {"Al": 24, "B": 4, "O": 62, "Si": 10}, "density_g_per_cm3": 2.819, "youngs_modulus_gpa": 115.105, "mean_coordination": 4.289, "mean_bond_length_angstrom": 1.733, "formation_energy_ev_per_atom": -3.063, "bulk_modulus_gpa": 87.064, "shear_modulus_gpa": 44.975, "failures": [], "structure_from_the_learned_potential": {"cubic_cell_side_angstrom": 10.509, "positions_angstrom": {"Al": [[4.84, 0.698, 5.75], [9.032, 5.964, 8.756], [0.512, 9.024, 5.451], [0.862, 2.254, 9.353], [4.59, 1.565, 2.611], [6.344, 2.598, 7.795], [0.586, 7.314, 0.315], [6.476, 4.175, 3.289], [4.509, 8.842, 9.389], [5.853, 8.135, 6.322], [2.018, 0.164, 3.959], [6.631, 9.294, 1.936], [4.549, 9.443, 3.67], [7.884, 5.089, 5.888], [9.098, 7.997, 1.981], [7.801, 2.166, 5.385], [3.625, 4.114, 8.805], [1.941, 1.133, 6.632], [3.965, 1.326, 8.765], [9.999, 2.46, 1.178], [3.765, 6.884, 7.662], [2.592, 3.472, 1.217], [1.838, 7.648, 2.915], [6.116, 6.71, 2.36]], "B": [[6.191, 10.432, 10.105], [2.248, 1.022, 1.229], [9.549, 3.497, 7.375], [5.977, 5.355, 7.283]], "O": [[7.701, 2.208, 8.731], [4.918, 2.875, 8.728], [6.253, 1.677, 6.232], [3.012, 6.49, 3.533], [1.759, 0.873, 2.424], [3.462, 1.779, 1.109], [1.092, 0.629, 8.191], [3.399, 4.48, 5.183], [1.869, 10.158, 5.683], [6.545, 4.156, 7.009], [0.725, 7.471, 4.495], [2.532, 3.512, 2.935], [5.661, 9.297, 0.191], [4.302, 6.9, 5.847], [7.416, 7.724, 1.492], [5.461, 0.046, 2.464], [8.067, 5.207, 9.975], [2.15, 7.691, 7.556], [3.656, 7.28, 9.686], [5.555, 2.929, 2.657], [5.49, 5.598, 3.84], [0.812, 4.735, 4.452], [0.836, 8.768, 9.816], [4.826, 6.421, 1.291], [9.741, 1.576, 10.13], [8.175, 0.801, 4.46], [2.536, 5.31, 8.042], [8.416, 9.548, 2.622], [3.348, 4.674, 0.08], [8.677, 10.221, 8.5], [8.916, 4.782, 7.39], [2.094, 6.753, 1.15], [2.805, 9.131, 3.321], [8.514, 7.57, 8.496], [7.235, 5.303, 2.109], [7.494, 3.78, 4.651], [1.545, 0.658, 0.109], [7.372, 0.38, 0.121], [9.086, 3.826, 1.518], [5.7, 8.231, 3.139], [0.079, 3.309, 8.198], [0.081, 10.119, 4.086], [3.863, 0.899, 4.168], [4.969, 8.243, 7.846], [0.349, 8.268, 1.946], [6.646, 6.336, 6.547], [3.684, 1.106, 7.007], [3.223, 10.074, 9.231], [9.005, 6.035, 4.87], [1.027, 3.101, 0.531], [9.679, 1.36, 2.398], [9.105, 2.632, 6.436], [0.395, 6.023, 6.651], [5.53, 0.402, 9.03], [4.908, 5.48, 8.1], [9.589, 6.435, 1.146], [1.753, 2.333, 5.301], [7.362, 8.958, 6.552], [5.078, 9.51, 5.368], [0.316, 6.275, 9.242], [9.987, 8.847, 6.741], [2.601, 2.569, 8.962]], "Si": [[0.084, 6.036, 5.079], [9.234, 0.256, 3.414], [1.585, 10.072, 9.38], [8.477, 5.179, 1.001], [2.104, 3.724, 4.483], [3.524, 6.305, 0.464], [4.025, 5.889, 4.588], [1.305, 6.371, 7.905], [8.603, 8.872, 7.551], [8.4, 0.975, 9.43]]}}, "structure_relaxed_by_dft": {"cubic_cell_side_angstrom": 10.497, "positions_angstrom": {"Al": [[4.834, 0.704, 5.745], [9.006, 5.962, 8.753], [0.522, 9.0, 5.449], [0.865, 2.257, 9.34], [4.585, 1.56, 2.604], [6.342, 2.603, 7.784], [0.577, 7.304, 0.311], [6.469, 4.173, 3.29], [4.507, 8.837, 9.379], [5.847, 8.133, 6.315], [2.017, 0.153, 3.954], [6.625, 9.281, 1.934], [4.548, 9.432, 3.671], [7.868, 5.091, 5.88], [9.086, 7.989, 1.973], [7.8, 2.166, 5.376], [3.629, 4.112, 8.796], [1.937, 1.132, 6.616], [3.957, 1.328, 8.756], [9.994, 2.458, 1.177], [3.757, 6.885, 7.66], [2.605, 3.468, 1.209], [1.834, 7.636, 2.904], [6.111, 6.703, 2.364]], "B": [[6.187, 10.423, 10.097], [2.244, 1.015, 1.224], [9.538, 3.505, 7.373], [5.968, 5.36, 7.281]], "O": [[7.694, 2.208, 8.723], [4.917, 2.875, 8.714], [6.247, 1.684, 6.223], [2.999, 6.474, 3.527], [1.768, 0.864, 2.424], [3.465, 1.779, 1.1], [1.087, 0.634, 8.175], [3.382, 4.475, 5.187], [1.87, 10.139, 5.677], [6.537, 4.16, 6.999], [0.728, 7.458, 4.481], [2.55, 3.507, 2.926], [5.657, 9.283, 0.199], [4.291, 6.891, 5.847], [7.406, 7.71, 1.486], [5.45, 0.039, 2.459], [8.036, 5.196, 9.962], [2.138, 7.686, 7.542], [3.65, 7.278, 9.671], [5.555, 2.92, 2.659], [5.48, 5.588, 3.843], [0.796, 4.717, 4.414], [0.821, 8.754, 9.803], [4.82, 6.426, 1.296], [9.739, 1.58, 10.119], [8.162, 0.8, 4.452], [2.534, 5.307, 8.044], [8.406, 9.538, 2.609], [3.356, 4.669, 0.079], [8.684, 10.212, 8.491], [8.902, 4.793, 7.383], [2.089, 6.741, 1.144], [2.809, 9.113, 3.31], [8.491, 7.571, 8.506], [7.227, 5.299, 2.118], [7.488, 3.776, 4.647], [1.54, 0.65, 0.105], [7.372, 0.382, 0.123], [9.077, 3.822, 1.514], [5.705, 8.218, 3.155], [0.077, 3.318, 8.202], [0.076, 10.096, 4.09], [3.864, 0.894, 4.164], [4.971, 8.235, 7.84], [0.346, 8.25, 1.941], [6.635, 6.344, 6.539], [3.676, 1.105, 6.999], [3.216, 10.061, 9.217], [8.987, 6.032, 4.861], [1.037, 3.09, 0.536], [9.685, 1.357, 2.396], [9.094, 2.634, 6.433], [0.416, 5.989, 6.623], [5.517, 0.399, 9.023], [4.9, 5.48, 8.104], [9.571, 6.425, 1.135], [1.742, 2.33, 5.291], [7.357, 8.957, 6.541], [5.07, 9.505, 5.371], [0.302, 6.264, 9.226], [9.981, 8.807, 6.735], [2.6, 2.57, 8.954]], "Si": [[0.082, 6.022, 5.055], [9.225, 0.252, 3.407], [1.576, 10.056, 9.359], [8.457, 5.171, 1.0], [2.097, 3.716, 4.469], [3.523, 6.301, 0.462], [4.013, 5.883, 4.587], [1.296, 6.358, 7.891], [8.597, 8.863, 7.545], [8.399, 0.978, 9.421]]}}, "run_times": ["melt and quench on the learned potential PET-MAD-S 1.6 (with VASP's single points, to correct its pressure), 6 runs (98 to 100 atoms): 4,130 to 4,429 s each on 4 vCPUs (AMD EPYC).", "r²SCAN+rVV10 relaxation in VASP, 6 runs (98 to 100 atoms): 281 to 1,185 s each on 16 vCPUs (AMD EPYC, Intel Xeon).", "r²SCAN response to a field in VASP, 4 runs (98 to 100 atoms): 886 to 1,063 s each on 16 vCPUs (AMD EPYC).", "r²SCAN+rVV10 force constants in VASP, 4 runs (98 to 100 atoms): 498 to 655 s each on 16 vCPUs (AMD EPYC, Intel Xeon).", "r²SCAN+rVV10 elastic constants in VASP, 6 runs (98 to 100 atoms): 412 to 869 s each on 16 vCPUs (AMD EPYC, Intel Xeon).", "HSE06 levels in VASP, 4 runs (98 to 100 atoms): 75 to 205 s each on 16 vCPUs (AMD EPYC, Intel Xeon).", "r²SCAN optical spectrum in VASP, 4 runs (98 to 100 atoms): 246 to 509 s each on 16 vCPUs (AMD EPYC, Intel Xeon)."]}